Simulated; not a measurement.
{"formula": "Ca2NiVO6", "space_group": "P2_1/m", "property": "magnetic ground state among collinear orders", "method": {"name": "r²SCAN+U (U = 2.4 eV on Ni and 1 eV on V)", "program": "dft", "known_error": "On oxides and halides with a U in our tests, it told rightly whether a magnet has a net moment or is an antiferromagnet in 158 of 184, missed measured ordered moments by 0.3 μB on average, and gave an order to 10 of 11 that really have none. Its competing phases and elements may have used any of our builds. Put on one zero, their energies agreed within 0.13 meV per atom in nine of ten, but about one magnetic run in fifty ended in another state."}, "notes": ["The moments are spins alone, and a site's is that within a sphere whose radius is about 0.4 of its atom's shortest bond.", "A label such as O2 counts that element's sites, in the structure's order.", "The polarisation is averaged over about 0.1 eV."], "caution": "Some of these results are doubtful; see the notes after them.", "values": {"magnetic_order": "ferromagnetic", "kind_of_order_is_decided_in_this_method": false, "net_moment_μB_per_formula_unit": 1.0, "magnetisation_T": 0.11, "site_moments_μB": {"Ni": 1.2, "V": 0.09, "O2": -0.16, "O3": -0.03, "O4": -0.04}, "spin_polarisation_at_fermi_level_percent": 100, "whole_band_gap_of_the_insulating_spin_eV": 1.85, "list_of_orders": [{"order": "parallel spins", "energy_meV_per_magnetic_atom": 0}, {"order": "spins opposed in none of the Ni–Ni pairs at 3.72 Å, all at 5.29 Å and all at 5.36 Å", "energy_meV_per_magnetic_atom": 1.3}, {"order": "spins opposed in none of the Ni–Ni pairs at 3.72 Å, all at 5.29 Å and half at 5.36 Å", "energy_meV_per_magnetic_atom": 24}, {"order": "spins opposed in none of the Ni–Ni pairs at 3.72 Å, none at 5.29 Å and all at 5.36 Å", "energy_meV_per_magnetic_atom": 47}, {"order": "spins opposed in all of the Ni–Ni pairs at 3.72 Å, none at 5.29 Å and none at 5.36 Å", "energy_meV_per_magnetic_atom": 94}]}, "structure": {"cell": {"a": 5.292, "b": 7.45, "c": 5.356, "beta": 90.36}, "sites": [["Ca", "2e", 0.0059, 0.25, 0.4525], ["Ca", "2e", 0.4906, 0.25, 0.962], ["Ni", "2a", 0, 0, 0], ["V", "2d", 0.5, 0, 0.5], ["O", "2e", 0.57, 0.25, 0.5143], ["O", "2e", 0.9204, 0.25, 0.0185], ["O", "4f", 0.2222, 0.0366, 0.7025], ["O", "4f", 0.2973, 0.0366, 0.2214]], "relaxed_in": "r²SCAN+U (U = 2.4 eV on Ni and 1 eV on V)", "starting_structure": "a calculated one from the Open Quantum Materials Database"}, "ground_state": {"method": "r²SCAN+U", "program": "dft", "energy_above_hull_meV_per_atom": 102}, "notes_on_the_results": {"notes": ["By their coarse meshes of k-points, the list's energies can be several meV off.", "The magnetic order is undecided, since the lowest states are too close to rank with confidence. One of them has opposed spins and no net moment, and the values are for another. The pairs that O bridges at over 140° are Ni–O–Ni at 3.72 Å (154°).", "This is the lowest state found from 15 collinear starts. The list's distances and energies, per Ni, are from rougher runs with fewer k-points, on the structure relaxed from parallel spins. With the full k-points, and relaxed only where that promised a gain, the best other state lies 0.6 meV per Ni higher. The list leaves out further states, from +48 up.", "The electrons with a U may settle in several states, and this is the lowest that a search found in this cell.", "It is a half-metal, with its gap in the minority spin.", "The crystal comes out as a metal with its U, which suits insulators: a U favours moments, and an order of charges or orbitals that would open a gap can be missed."]}}